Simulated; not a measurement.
{"formula": "Sc4Ru7As6", "space_group": "Im-3m", "property": "magnetocrystalline anisotropy and orbital moments", "method": {"name": "r²SCAN with spin–orbit coupling, by second variation with a local stand-in for r²SCAN's exchange–correlation kernel in the spins' response", "program": "dft", "known_error": "We haven't tested its orbital moments against measurements."}, "notes": ["Orbital moments are means over a site's atoms, within atomic spheres, in second variation, and positive where parallel to the atom's spin.", "The finest k-mesh has 216 points, with 149 empty bands and a smearing of 0.1 eV.", "An element's sites are numbered as they come in the structure."], "caution": "The crystal's structure or ground state is in some doubt; see the notes after the results.", "structure": {"cell": {"a": 8.101}, "sites": [["Sc", "8c", 0.25, 0.25, 0.25], ["Ru", "2a", 0, 0, 0], ["Ru", "12d", 0.25, 0, 0.5], ["As", "12e", 0.3121, 0, 0]], "relaxed_in": "r²SCAN", "starting_structure": "a calculated one from the Alexandria database"}, "values": {"anisotropy_constant_MJ_per_m3": null, "orbital_moments_μB": {"spins along a": {"Ru2": 0.007}}}, "ground_state": {"method": "r²SCAN", "program": "dft", "energy_above_hull_meV_per_atom": 0, "magnetic_order": "ferromagnetic", "kind_of_order_is_decided_in_this_method": false}, "notes_on_the_results": {"notes": ["Spin–orbit coupling is added to the collinear state by second variation. In r²SCAN the spin moments within atomic spheres are Ru2 0.11 μB.", "The crystal and its order are cubic, so to second order in the coupling no direction is favoured. The fourth-order constant that is left isn't calculated. In a metal it is usually some hundredths of a MJ/m³, but can be much more where an atom has a large orbital moment.", "The remaining notes are on the crystal's structure and ground state.", "The magnetic order is undecided, since the lowest states are too close to rank with confidence. DFT often gives a metal weak moments that the real one lacks, so this one's may not be real."]}, "run_times": {"this_property": ["r²SCAN single point with force-theorem magnetic anisotropy (17 atoms, 6×6×6 k-mesh, spin-polarised): 44 s on 16 vCPUs (AMD EPYC)."]}}